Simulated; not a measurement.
{"formula": "BiGaO3", "space_group": "Pmc2_1", "property": "infrared spectrum", "method": {"name": "r²SCAN, from the harmonic vibrations at Γ and the Born charges", "program": "dft", "known_error": "In our tests of r²SCAN on 200 measured infrared and Raman lines of 41 crystals, half of the frequencies were within 1.6% and nine in ten within 7%, soft ones worst, but no intensity was compared with a measurement."}, "notes": ["By symmetry, the optical modes are 5A2, seen in Raman spectra alone; and 9A1 + 4B1 + 9B2, seen in both Raman and infrared spectra.", "Only a few kinds of bond are examined in naming a mode's motion, so it may also stretch others.", "The lines are at their harmonic, transverse frequencies. Stability away from Γ wasn't calculated. Intensities are areas, averaged over directions and for a mole of the formula as it's written. A relative one has the largest as 100, and is null where symmetry forbids the line. Brackets give the direction of the field that is absorbed. Only the main shares of the kinetic energy are given.", "r²SCAN can greatly overstate the polar distortion of a salt of Pb or Bi, and the frequencies and the static permittivity may then be well off.", "The values leave out spin–orbit coupling.", "The remaining notes are on the crystal's structure and ground state.", "With spin–orbit coupling a gap in r²SCAN is usually too narrow, so it needn't be nearer the real one than the gap without."], "caution": "Some of these results are doubtful; see the notes after them.", "values": {"infrared_active_lines": 22, "strongest_line_cm-1": 268, "its_intensity_km_per_mol": 948, "total_intensity_km_per_mol": 4441, "highest_polar_longitudinal_frequency_cm-1": 718, "lines": [{"frequency_cm-1": 41, "symmetry": "A2", "relative_intensity": null, "raman_active": true, "kinetic_energy": "Bi 100%"}, {"frequency_cm-1": 62, "symmetry": "A1 (∥ c)", "relative_intensity": 2, "raman_active": true, "kinetic_energy": "Bi 81%"}, {"frequency_cm-1": 67, "symmetry": "B1 (∥ a)", "relative_intensity": 58, "raman_active": true, "kinetic_energy": "Bi 35%, O 34%, Ga 30%"}, {"frequency_cm-1": 114, "symmetry": "B2 (∥ b)", "relative_intensity": 0, "raman_active": true, "kinetic_energy": "Bi 84%"}, {"frequency_cm-1": 165, "symmetry": "A1 (∥ c)", "relative_intensity": 9, "raman_active": true, "kinetic_energy": "O 78%"}, {"frequency_cm-1": 174, "symmetry": "A1 (∥ c)", "relative_intensity": 0, "raman_active": true, "kinetic_energy": "Ga 51%, O 29%, Bi 20%"}, {"frequency_cm-1": 175, "symmetry": "B2 (∥ b)", "relative_intensity": 8, "raman_active": true, "kinetic_energy": "Ga 51%, Bi 31%, O 17%"}, {"frequency_cm-1": 178, "symmetry": "A2", "relative_intensity": null, "raman_active": true, "kinetic_energy": "Ga 90%"}, {"frequency_cm-1": 233, "symmetry": "A1 (∥ c)", "relative_intensity": 5, "raman_active": true, "kinetic_energy": "Ga 67%, O 25%"}, {"frequency_cm-1": 235, "symmetry": "B2 (∥ b)", "relative_intensity": 13, "raman_active": true, "kinetic_energy": "Ga 67%, O 18%, Bi 15%"}, {"frequency_cm-1": 268, "symmetry": "B1 (∥ a)", "relative_intensity": 100, "raman_active": true, "kinetic_energy": "O 59%, Ga 41%"}, {"frequency_cm-1": 278, "symmetry": "B2 (∥ b)", "relative_intensity": 7, "raman_active": true, "kinetic_energy": "O 98%"}, {"frequency_cm-1": 281, "symmetry": "A2", "relative_intensity": null, "raman_active": true, "kinetic_energy": "O 99%"}, {"frequency_cm-1": 313, "symmetry": "A1 (∥ c)", "relative_intensity": 63, "raman_active": true, "kinetic_energy": "O 74%, Ga 17%"}, {"frequency_cm-1": 327, "symmetry": "B2 (∥ b)", "relative_intensity": 94, "raman_active": true, "kinetic_energy": "O 66%, Ga 33%"}, {"frequency_cm-1": 367, "symmetry": "B1 (∥ a)", "relative_intensity": 17, "raman_active": true, "kinetic_energy": "O 99%"}, {"frequency_cm-1": 378, "symmetry": "A2", "relative_intensity": null, "raman_active": true, "kinetic_energy": "O 97%"}, {"frequency_cm-1": 382, "symmetry": "A1 (∥ c)", "relative_intensity": 15, "raman_active": true, "kinetic_energy": "O 95%"}, {"frequency_cm-1": 413, "symmetry": "A1 (∥ c)", "relative_intensity": 21, "raman_active": true, "kinetic_energy": "O 96%"}, {"frequency_cm-1": 445, "symmetry": "B2 (∥ b)", "relative_intensity": 0, "raman_active": true, "kinetic_energy": "O 95%"}, {"frequency_cm-1": 493, "symmetry": "B2 (∥ b)", "relative_intensity": 2, "raman_active": true, "kinetic_energy": "O 95%"}, {"frequency_cm-1": 523, "symmetry": "A1 (∥ c)", "relative_intensity": 12, "raman_active": true, "kinetic_energy": "O 86%", "motion": "stretches Ga–O"}, {"frequency_cm-1": 550, "symmetry": "B2 (∥ b)", "relative_intensity": 13, "raman_active": true, "kinetic_energy": "O 97%", "motion": "stretches Ga–O"}, {"frequency_cm-1": 632, "symmetry": "A2", "relative_intensity": null, "raman_active": true, "kinetic_energy": "O 94%", "motion": "stretches Ga–O"}, {"frequency_cm-1": 633, "symmetry": "A1 (∥ c)", "relative_intensity": 4, "raman_active": true, "kinetic_energy": "O 97%", "motion": "stretches Ga–O"}, {"frequency_cm-1": 635, "symmetry": "B1 (∥ a)", "relative_intensity": 16, "raman_active": true, "kinetic_energy": "O 94%", "motion": "stretches Ga–O"}, {"frequency_cm-1": 691, "symmetry": "B2 (∥ b)", "relative_intensity": 12, "raman_active": true, "kinetic_energy": "O 94%", "motion": "stretches Ga–O"}]}, "structure": {"cell": {"a": 3.641, "b": 5.855, "c": 6.032}, "sites": [["Bi", "2a", 0, 0.1735, 0], ["Ga", "2b", 0.5, 0.3084, 0.4327], ["O", "2a", 0, 0.2294, 0.3598], ["O", "2b", 0.5, 0.0381, 0.6175], ["O", "2b", 0.5, 0.4377, 0.1147]], "relaxed_in": "r²SCAN", "starting_structure": "a calculated one from the Alexandria database"}, "ground_state": {"method": "r²SCAN", "program": "dft", "energy_above_hull_meV_per_atom": 42, "magnetic_order": "none"}, "notes_on_the_results": {"notes": ["The second strongest line, at 327 cm⁻¹, is 94% as strong as the strongest, so a small error could make them change places.", "The Born charges, as means over directions and each element's atoms, are 4.41 for Bi, 3.27 for Ga and −2.56 for O. A line's dipole needn't follow from the mean Born charges, since their principal values run from 3.05 to 5.59 for Bi and from −3.47 to −2.09 for O.", "The remaining notes are on the crystal's structure and ground state.", "Another structure of this formula, a measured one (COD 4002370) in space group Pcca, lies 26 meV per atom below the crystal.", "Without spin–orbit coupling, a wide gap in r²SCAN of an oxide of Bi is typically within about 10% of the measured edge of absorption."]}, "run_times": {"this_property": ["r²SCAN DFPT Γ-point phonons, permittivity and Born charges with their ground state (10 atoms, 72 k-points, further k-points of its own for the field's response): 18 s on 16 vCPUs (AMD EPYC).", "r²SCAN DFPT Γ-point phonons with their ground state (10 atoms, 300 k-points): 31 s on 16 vCPUs (AMD EPYC).", "Together these used 13 vCPU-minutes."]}}